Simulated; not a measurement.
{"formula": "Ba3MoN4", "space_group": "Pbca", "property": "band gap under pressure", "method": {"name": "r²SCAN, from cells of slightly less and more volume with the shape and atoms relaxed, at 0 K", "program": "dft", "known_error": "In our tests of r²SCAN on nine mostly stiff crystals without moments, the gap's dE/d ln V was on average 1.0 eV from the measured one and its dE/dP 7 meV per GPa, though a soft crystal's error per GPa can be many times that."}, "notes": ["The remaining notes are on the crystal's structure and ground state.", "The gap in r²SCAN is typically 20 to 30% too narrow, by our tests."], "caution": "Some of these results are doubtful; see the notes after them.", "values": {"gap_slope_with_pressure_meV_per_GPa": 9.8, "gap_slope_with_log_volume_eV": -0.47, "least_direct_gap_slope_with_log_volume_eV": -0.54, "hydrostatic_bulk_modulus_GPa": 48.1}, "structure": {"cell": {"a": 10.399, "b": 12.175, "c": 10.877}, "sites": [["Ba", "8c", 0.0313, 0.1054, 0.1256], ["Ba", "8c", 0.1252, 0.643, 0.0287], ["Ba", "8c", 0.1997, 0.1192, 0.7213], ["Mo", "8c", 0.198, 0.114, 0.4041], ["N", "8c", 0.0728, 0.0162, 0.3477], ["N", "8c", 0.1209, 0.2186, 0.5036], ["N", "8c", 0.1895, 0.5366, 0.5059], ["N", "8c", 0.2113, 0.6774, 0.273]], "relaxed_in": "r²SCAN", "starting_structure": "a calculated one from the Materials Project"}, "ground_state": {"method": "r²SCAN", "program": "dft", "energy_above_hull_meV_per_atom": 0, "band_gap_eV": 2.14, "magnetic_order": "none"}, "notes_on_the_results": {"notes": ["With 2% less and more volume (steps of 0.02 in ln V), and the shape and atoms relaxed, the pressure changes by +1.03 and −0.90 GPa, which is a bulk modulus of 48.1 GPa. Each 1% of volume changes a by 0.34%, b by 0.51% and c by 0.15%.", "The r²SCAN gap changes by +12 meV when squeezed and by −7 meV when stretched, so dE/d ln V is −0.47 eV and dE/dP is 9.8 meV per GPa. The two sides differ, so that slope is rough.", "The least direct gap changes by +13 meV when squeezed and by −9 meV when stretched, so its dE/d ln V is −0.54 eV and its dE/dP is 11.3 meV per GPa.", "A slope of under 1 eV in the volume is within the method's error, so even its sign is unsure."]}, "run_times": {"this_property": ["r²SCAN relaxation in a fixed cell, 8 runs (64 atoms, 36 k-points): from 55 s (3 steps) to 94 s (6 steps) on 16 vCPUs, summing to 9.3 min.", "r²SCAN single point with band energies, 3 runs (64 atoms, 8 k-points): from 93 s (bands at 65 k-points) to 1.9 min (bands at 66 k-points) on 16 vCPUs, summing to 5.3 min.", "Together these used 3.9 vCPU-hours."]}}